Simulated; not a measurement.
{"formula": "Ba2Mg12Zn5", "space_group": "R-3m", "property": "optical response and colour of a metal", "method": {"name": "r²SCAN", "program": "dft", "known_error": "In our tests on 21 metals, its reflectance near 633 nm missed the measured one by 4 percentage points in the median, but by 19 to 28 in copper, TiN and AuAl₂, and in an earlier test by 38 in VN."}, "notes": ["The spectrum is that of independent particles, without local fields or spin–orbit coupling. The free electrons' damping isn't calculated, but taken as 0.1 eV. The transitions between bands are smeared by 0.1 eV, and their lifetimes, which would smooth peaks and dips, are left out.", "A reflectance is a flat surface's at normal incidence, and the colour is that of its mirror reflection in daylight. They and ε are means over polarisations. The film is free-standing and has that mean ε, and the sunlight is AM1.5G. The sphere is far smaller than the wavelength, and a value for a range is a mean over photon energy.", "The lowest plasmon is taken as the first energy at which ε₁ rises through zero with an ε₂ under 2, or under 5 if that zero is sharp. The strongest peak of energy loss can lie far higher. Over 8 eV ε₁ often grazes zero, so the plasmon can be many eV wide, and another zero could have counted. Its energy hasn't been tested against measurement."], "structure": {"cell": {"a": 10.178, "c": 14.812}, "sites": [["Ba", "6c", 0, 0, 0.3383], ["Mg", "18f", 0.2876, 0, 0], ["Mg", "18h", 0.1565, 0.8435, 0.1797], ["Zn", "6c", 0, 0, 0.089], ["Zn", "9d", 0.5, 0, 0.5]], "relaxed_in": "r²SCAN", "starting_structure": "a calculated one from the Alexandria database"}, "values": {"unscreened_plasma_energy_of_free_electrons_eV": 3.63, "least_unscreened_plasma_energy_over_polarisations_eV": 3.42, "polarisation_of_plasmon_and_onset": "along c", "lowest_plasmon_eV": 10.27, "interband_onset_eV": null, "reflectance_percent": {"450 nm": 75, "550 nm": 75, "633 nm": 76, "650 nm": 76}, "permittivity_at_633_nm": {"ε1": -21, "ε2": 21}, "interband_ε2": {"0.5 eV": 108, "0.75 eV": 59, "1 eV": 52, "1.25 eV": 44, "1.5 eV": 33, "2 eV": 19, "3 eV": 7.2, "5 eV": 1.7}, "plasmonic_quality_−ε1/ε2_at_633_nm": 1.0, "colour_CIELAB": {"L*": 90, "a*": 1, "b*": 1, "C*": 1}, "sunlight_absorbed_by_an_opaque_piece_percent": 25, "daylight_through_a_10_nm_film_percent": 22, "width_of_hyperbolic_range_eV": 0.0, "absorption_of_a_small_sphere_in_water_um2_per_um3": {"400 to 700 nm": 13, "700 to 1350 nm": 3.1}, "mean_interband_ε2_from_800_to_2500_nm": 54}, "ground_state": {"method": "r²SCAN", "program": "dft", "energy_above_hull_meV_per_atom": 50, "magnetic_order": "none"}, "notes_on_the_results": {"notes": ["The free electrons' plasma energy is 3.63 eV (3.4 across c and 4.0 along c). The plasmon is given for light polarised along c, where the crystal conducts best. With the transitions between bands, the lowest plasmon lies at 10.27 eV, where that polarisation's ε₁ rises through zero and ε₂, with the free electrons' part, is 0.23.", "For light polarised along c, the ε₂ of the transitions between bands is already over 1 at 0.3 eV, the lowest energy that is looked at, so no onset is given. A clear window, in which it stays under 1 just above the plasmon, is looked for only where the plasmon lies under 5 eV.", "The absorption of a small sphere of it in water has no strong, clear peak between 0.5 and 5 eV, but rises to 280 μm² per μm³ by 5 eV. The sphere's plasmon needs ε₁ near −3.5 and a small ε₂."]}, "run_times": {"this_property": ["r²SCAN single point with independent-particle optics (19 atoms, 175 k-points, 236 bands, k·p interpolation between the k-points): 78 s on 16 vCPUs (AMD EPYC)."]}}